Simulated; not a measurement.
{"formula": "As2Se2S", "space_group": "C2/m", "property": "point defect", "of": {"defect": "F on S's site"}, "method": {"name": "DD-RSH-CAM supercell at one k-point, with the atoms held where r²SCAN+rVV10 left them after a search in PBEsol, and corrected for its size", "program": "VASP 6.6.1, with our DFT code for the band gap and the permittivities, and pydefect 0.10.1 for the correction", "known_error": "Seventeen donors' levels were 0.19 eV from measured ones on average, but the six deeper than 0.1 eV were 0.4 off and the worst 1.7."}, "notes": ["Charges from +1 to −1 were calculated, in a supercell of 50 atoms whose images lie 9.5 Å apart. There, at one mean-value k-point, away from Γ, VASP relaxed eleven defect structures with PBEsol, and then, with r²SCAN+rVV10, the best at each charge that the defect held. A relaxation stops, often at its first step in the second functional, once it is predicted to gain under 4 meV more in the first or 8 meV in the second, and that gain is counted. One that runs out of steps may have up to 50 meV left. The size correction (after Kumagai and Oba) uses a static permittivity of 11 to 180 by axis.", "Only the nearest neighbours are listed, so longer bonds may be left out."], "caution": "Some of these results are doubtful; see the notes after them.", "structure": {"cell": {"a": 13.73, "b": 3.672, "c": 9.455, "beta": 95.85}, "sites": [["As", "4i", 0.1076, 0, 0.4223], ["As", "4i", 0.2938, 0, 0.8689], ["Se", "4i", 0.2672, 0, 0.3302], ["Se", "4i", 0.4758, 0, 0.7204], ["S", "4i", 0.1431, 0, 0.9568]], "relaxed_in": "r²SCAN+rVV10", "starting_structure": "a calculated one, made by putting other elements into a structure from the Materials Project or the Crystallography Open Database and relaxing it with the learned potential PET-OMat"}, "values": {"host_band_gap_eV": 1.03, "stable_charges": [1, -1], "transition_levels": [{"charges": "+1/-1", "above_valence_band_eV": 0.73, "below_conduction_band_eV": 0.3}]}, "ground_state": {"method": "r²SCAN+rVV10", "program": "our DFT code", "energy_above_hull_meV_per_atom": 36, "magnetic_order": "none"}, "notes_on_the_results": {"notes": ["VASP then ran DD-RSH-CAM on three of the defect's structures and on the perfect cell, with the atoms held. Those are the states that were stable in r²SCAN or might become so, and the hybrid hasn't tested any other charge. The valence-band top is the perfect cell's highest level, moved by r²SCAN's step from its k-point to the true top, and the gap of 1.0 eV is DD-RSH-CAM's by our DFT code. DD-RSH-CAM's share of exact exchange falls from 100% at short range to 7% at long range, which is the inverse of the crystal's electronic permittivity, and is half way between at 0.4 Å.", "As the Fermi level rises through the gap, the defect's charge goes from +1 to −1. (+1/−1) lies 0.73 eV above the valence-band top and 0.30 eV below the conduction-band bottom. It takes more than one electron at once (negative U), and there the charge 0 lies 0.30 eV higher by a hydrogen-like estimate.", "Counting from the valence-band top, the study from r²SCAN+rVV10's energies, in HSE06's gap of 1.1 eV, has (+1/−1) at 0.74 eV. That puts (+1/−1) 0.37 eV below HSE06's conduction-band bottom.", "At a charge of +1, it has 1 As at 1.84 Å, where S had 3 As at 2.31 to 2.56 Å (of which 2 As are now 2.77 Å away), and lies 0.5 Å off the site. At a charge of −1, it has 2 As at 1.84 to 2.72 Å, where S had 3 As at 2.31 to 2.56 Å (of which 1 As is now 2.83 Å away), and lies 0.6 Å off the site.", "At a charge of −1, DD-RSH-CAM leaves a force of 0.8 eV/Å, net of any in the perfect cell, on an atom, so that state might gain up to some tenths of an eV by relaxing.", "At a charge of −1 at least one starting structure didn't settle, or rearranged the whole cell, and is left out.", "The remaining notes are on the crystal's structure and ground state.", "Another structure of this formula, one from our own calculations in space group P1, whose strongest bonds, judged by their lengths, form layers, lies 34 meV per atom below the crystal.", "At its size, the gap in r²SCAN+rVV10 is typically 20 to 40% too narrow, by our tests, and can be under half the real one."]}, "run_times": {"this_property": ["Our DFT code, r²SCAN DFPT permittivity and Born charges with their ground state (10 atoms, 108 k-points, 525-point k-mesh for the density and further k-points of its own for the field's response): 2.8 min on 16 vCPUs (AMD EPYC).", "Our DFT code, RPA@r²SCAN dielectric matrix at one q-point with its ground state (10 atoms, 3 k-points, 989 empty bands, 150 eV screening cutoff): 20 s on 16 vCPUs (Intel Xeon).", "Our DFT code, DD-RSH-CAM single point (10 atoms, 81 k-points): 2.1 min on 16 vCPUs (AMD EPYC).", "Our DFT code, DD-RSH-CAM's screened stand-in single point with band energies (10 atoms, 81 k-points, bands at 10 k-points): 4.0 min on 16 vCPUs (AMD EPYC).", "Our DFT code, r²SCAN single point, 2 runs (10 atoms): 9 s (40 k-points) and 16 s (160 k-points) on 4 vCPUs (AMD EPYC).", "Our DFT code, r²SCAN single point with band energies (10 atoms, 108 k-points, bands at 159 k-points): 14 s on 16 vCPUs (AMD EPYC).", "Our DFT code, r²SCAN single point with band energies, 4 runs (10 atoms): from 14 s (108 k-points, bands at 20 k-points) to 19 s (96 k-points, bands at 4 k-points) on 4 vCPUs (AMD EPYC), summing to 66 s.", "Our DFT code, HSE06 single point with band energies (10 atoms, 81 k-points, bands at 10 k-points): 3.9 min on 16 vCPUs (AMD EPYC).", "Our DFT code, r²SCAN DFPT Γ-point phonons, permittivity and Born charges with their ground state (10 atoms, 108 k-points, 525-point k-mesh for the density and further k-points of its own for the field's response): 4.3 min on 16 vCPUs (AMD EPYC).", "Our DFT code, r²SCAN DFPT Γ-point phonons with their ground state (10 atoms, 432 k-points): 2.0 min on 16 vCPUs (AMD EPYC).", "pydefect, finite-size charge corrections, 12 runs: 2 to 4 s each on 4 vCPUs, summing to 38 s.", "Its runs, timed or not, include those on the perfect crystal, and the semilocal search for the defect's structures."]}}